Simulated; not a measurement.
{"formula": "Nb6VAl", "space_group": "Cmmm", "property": "optical response and colour of a metal", "method": {"name": "r²SCAN", "program": "dft", "known_error": "In our tests on 21 metals, its reflectance near 633 nm missed the measured one by 4 percentage points in the median, but by 19 to 28 in copper, TiN and AuAl₂, and in an earlier test by 38 in VN."}, "notes": ["The spectrum is that of independent particles, without local fields or spin–orbit coupling. The free electrons' damping isn't calculated, but taken as 0.1 eV. The transitions between bands are smeared by 0.1 eV, and their lifetimes, which would smooth peaks and dips, are left out.", "A reflectance is a flat surface's at normal incidence, and the colour is that of its mirror reflection in daylight. They and ε are means over polarisations. The film is free-standing and has that mean ε, and the sunlight is AM1.5G. The sphere is far smaller than the wavelength, and a value for a range is a mean over photon energy. The dip is the lowest clear local minimum from 390 to 750 nm, and its place is only rough.", "These are the figures of the magnetic order that is given, and can change much with that order. The plasma energy and colour can be far off if the moments are false.", "The lowest plasmon is taken as the first energy at which ε₁ rises through zero with an ε₂ under 2, or under 5 if that zero is sharp. The strongest peak of energy loss can lie far higher. Over 8 eV ε₁ often grazes zero, so the plasmon can be many eV wide, and another zero could have counted. Its energy hasn't been tested against measurement.", "The remaining notes are on the crystal's structure and ground state.", "r²SCAN can give a metal moments that are too large, or that the real one lacks, and can choose the wrong order."], "structure": {"cell": {"a": 6.617, "b": 9.131, "c": 4.566}, "sites": [["Nb", "4e", 0.25, 0.25, 0], ["Nb", "4h", 0.2309, 0, 0.5], ["Nb", "4j", 0, 0.2584, 0.5], ["V", "2a", 0, 0, 0], ["Al", "2b", 0.5, 0, 0]], "relaxed_in": "r²SCAN", "starting_structure": "a calculated one from the Alexandria database"}, "values": {"unscreened_plasma_energy_of_free_electrons_eV": 4.16, "least_unscreened_plasma_energy_over_polarisations_eV": 3.57, "polarisation_of_plasmon_and_onset": "along a", "lowest_plasmon_eV": 20.59, "interband_onset_eV": null, "reflectance_percent": {"450 nm": 54, "550 nm": 60, "633 nm": 64, "650 nm": 64}, "permittivity_at_633_nm": {"ε1": -7.5, "ε2": 27}, "dip_in_reflectance": {"wavelength_nm": 410, "reflectance_percent": 52}, "interband_ε2": {"0.5 eV": 119, "0.75 eV": 69, "1 eV": 57, "1.25 eV": 52, "1.5 eV": 41, "2 eV": 26, "3 eV": 18, "5 eV": 13}, "plasmonic_quality_−ε1/ε2_at_633_nm": 0.28, "colour_CIELAB": {"L*": 82, "a*": 1, "b*": 6, "C*": 6}, "sunlight_absorbed_by_an_opaque_piece_percent": 34, "daylight_through_a_10_nm_film_percent": 18, "width_of_hyperbolic_range_eV": 0.0, "absorption_of_a_small_sphere_in_water_um2_per_um3": {"400 to 700 nm": 12, "700 to 1350 nm": 3.2}, "mean_interband_ε2_from_800_to_2500_nm": 63}, "ground_state": {"method": "r²SCAN", "program": "dft", "energy_above_hull_meV_per_atom": 68, "magnetic_order": "ferromagnetic"}, "notes_on_the_results": {"notes": ["The free electrons' plasma energy is 4.16 eV (5.0 along a, 3.7 along b and 3.6 along c). The plasmon is given for light polarised along a, where the crystal conducts best. That polarisation's ε₁ first rises through zero at 3.18 eV, but with an ε₂ of 17 that is too damped to count as a plasmon. The lowest zero that is sharp, or has little loss, is the plasmon at 20.59 eV.", "For light polarised along a, the ε₂ of the transitions between bands is already over 1 at 0.3 eV, the lowest energy that is looked at, so no onset is given. A clear window, in which it stays under 1 just above the plasmon, is looked for only where the plasmon lies under 5 eV.", "At 633 nm, depending on the polarisation, it reflects 66% along a, 64% along b and 62% along c, a contrast of 3 points by the unrounded values.", "The absorption of a small sphere of it in water has no strong, clear peak between 0.5 and 5 eV, but rises to 36 μm² per μm³ by 5 eV. The sphere's plasmon needs ε₁ near −3.5 and a small ε₂.", "From 2.83 eV to 3.36 eV, ε₁ is negative for one polarisation and positive for another, and that is the widest of several such stretches. But to count as hyperbolic it has to be larger in size than ε₂ in both, and no such range is 0.05 eV wide. Within that stretch it comes nearest at 3.05 eV, where ε is −1.0 + 17i along a, 0.79 + 20i along b and 1.2 + 19i along c."]}, "run_times": {"this_property": ["r²SCAN single point with independent-particle optics (8 atoms, 648 k-points, 324-point k-mesh for the optics, 126 bands, k·p interpolation between the k-points, spin-polarised): 91 s on 16 vCPUs (Intel Xeon)."]}}